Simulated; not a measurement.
{"formula": "Sr2GaSnBi", "space_group": "Pmmn", "property": "optical response and colour of a metal", "method": {"name": "r²SCAN+rVV10", "program": "dft", "known_error": "In our tests on 21 metals, its reflectance near 633 nm missed the measured one by 4 percentage points in the median, but by 19 to 28 in copper, TiN and AuAl₂, and in an earlier test by 38 in VN."}, "notes": ["The spectrum is that of independent particles, without local fields or spin–orbit coupling. The free electrons' damping isn't calculated, but taken as 0.1 eV. The transitions between bands are smeared by 0.1 eV, and their lifetimes, which would smooth peaks and dips, are left out.", "A reflectance is a flat surface's at normal incidence, and the colour is that of its mirror reflection in daylight. They and ε are means over polarisations. The film is free-standing and has that mean ε, and the sunlight is AM1.5G. The sphere is far smaller than the wavelength, and a value for a range is a mean over photon energy. The dip is the lowest clear local minimum from 390 to 750 nm, and its place is only rough.", "The lowest plasmon is taken as the first energy at which ε₁ rises through zero with an ε₂ under 2, or under 5 if that zero is sharp. The strongest peak of energy loss can lie far higher. Over 8 eV ε₁ often grazes zero, so the plasmon can be many eV wide, and another zero could have counted. Its energy hasn't been tested against measurement."], "structure": {"origin_choice": 2, "cell": {"a": 4.555, "b": 8.791, "c": 8.221}, "sites": [["Sr", "4e", 0.25, 0.4994, 0.237], ["Ga", "2a", 0.25, 0.25, 0.5855], ["Sn", "2b", 0.25, 0.75, 0.5884], ["Bi", "2a", 0.25, 0.25, 0.9175]], "relaxed_in": "r²SCAN+rVV10", "starting_structure": "a calculated one from the Alexandria database"}, "values": {"unscreened_plasma_energy_of_free_electrons_eV": 1.62, "least_unscreened_plasma_energy_over_polarisations_eV": 0.8, "polarisation_of_plasmon_and_onset": "along a", "lowest_plasmon_eV": 11.67, "interband_onset_eV": null, "reflectance_percent": {"450 nm": 37, "550 nm": 45, "633 nm": 43, "650 nm": 43}, "permittivity_at_633_nm": {"ε1": 10, "ε2": 16}, "dip_in_reflectance": {"wavelength_nm": 470, "reflectance_percent": 36}, "interband_ε2": {"0.5 eV": 3.6, "0.75 eV": 22, "1 eV": 16, "1.25 eV": 10, "1.5 eV": 12, "2 eV": 17, "3 eV": 13, "5 eV": 7.7}, "colour_CIELAB": {"L*": 72, "a*": -1, "b*": 6, "C*": 6}, "sunlight_absorbed_by_an_opaque_piece_percent": 57, "daylight_through_a_10_nm_film_percent": 29, "width_of_hyperbolic_range_eV": 0.0, "absorption_of_a_small_sphere_in_water_um2_per_um3": {"400 to 700 nm": 14, "700 to 1350 nm": 5.8}, "mean_interband_ε2_from_800_to_2500_nm": 14}, "ground_state": {"method": "r²SCAN+rVV10", "program": "dft", "energy_above_hull_meV_per_atom": 67, "magnetic_order": "none"}, "notes_on_the_results": {"notes": ["The free electrons' plasma energy is 1.62 eV (2.1 along a, 1.6 along b and 0.8 along c). The plasmon is given for light polarised along a, where the crystal conducts best. That polarisation's ε₁ first rises through zero at 0.37 eV, but with an ε₂ of 12 that is too damped to count as a plasmon. The lowest zero that is sharp, or has little loss, is the plasmon at 11.67 eV.", "Up to 8 eV, the mean ε₂ of the transitions between bands has local peaks of 24 at 0.8 eV, 18 at 2.1 eV and 13 at 3.0 eV. For light polarised along a, the ε₂ of the transitions between bands is already over 1 at 0.3 eV, the lowest energy that is looked at, so no onset is given. A clear window, in which it stays under 1 just above the plasmon, is looked for only where the plasmon lies under 5 eV.", "At 633 nm, by axis, ε is 14 + 20i along a, 2.8 + 7.6i along b and 15 + 21i along c. Depending on the polarisation, it reflects 48% along a, 32% along b and 49% along c, a contrast of 17 points.", "Between 0.5 and 5 eV, a small sphere of it in water absorbs with its most prominent peak at 2.52 eV, where its cross-section for each volume is 18 μm² per μm³ and ε is −0.05 + 10i for the polarisation that absorbs most. By 5 eV that cross-section has risen further, to 60. The sphere's plasmon needs ε₁ near −3.5 and a small ε₂.", "From 2.94 eV to 5.36 eV, ε₁ is negative for one polarisation and positive for another, and that is the widest of several such stretches. But to count as hyperbolic it has to be larger in size than ε₂ in both, and no such range is 0.05 eV wide. Within that stretch it comes nearest at 4.94 eV, where ε is −1.4 + 6.6i along a, 2.7 + 7.3i along b and −3.3 + 8.7i along c.", "The remaining notes are on the crystal's structure and ground state.", "Spin–orbit coupling takes the ground state's density of states at the Fermi level from 0.20 to 0.25 per eV per atom."]}, "run_times": {"this_property": ["r²SCAN+rVV10 single point with independent-particle optics (10 atoms, 192 k-points, 96-point k-mesh for the optics, 172 bands, k·p interpolation between the k-points): 2.6 min on 4 vCPUs (AMD EPYC)."]}}